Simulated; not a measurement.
{"material": "AlN with B on 16.7% of the cation sites, with the dopants in quasi-random arrangement 4, stress-free", "series": ["AlN with 8 B on cation sites, in a cell of 48 formula units, stress-free: the dopants' arrangement changes", "AlN with 8 X on cation sites, in a cell of 48 formula units, with the dopants in quasi-random arrangement 4, stress-free: the element X changes", "AlN with n B on cation sites, in a cell of 48 formula units, with the dopants in quasi-random arrangement 4, stress-free: the number n changes"], "method": "Plane-wave PAW DFT in our DFT code, with static nuclei, in a neutral periodic cell of 48 formula units, Al40B8N48. Structures were searched with the learned potential PET-MAD, which also proposed the steps, and relaxed on r²SCAN+rVV10's forces at the k-point (¼, ¼, ¼). Values in r²SCAN, PBEsol and LDA are each relaxed again in that functional, on its own lattice, and HSE06's are single points on the r²SCAN+rVV10 structures. Energies, gaps and charges are taken on four k-points that include Γ, after a search for lower electronic states, which also tries spin in the main method, and in the others if the gap is narrow. A gap is between the last filled and the first empty level there, a defect's included. The smooth cutoff is centred at 570 eV, or 510 eV in HSE06. The cell's size and c/a are free, and it keeps its hexagonal shape. The cations are in one fixed quasi-random arrangement. Coordinations are Hoppe's effective ones, with their weighted bond lengths. The dopants' and vacancies' sites aren't searched again in the reversed state, so it can differ in energy. Uniform reversal is a climbing elastic band on which the columns of atoms along c are held in step. The atoms are otherwise free. A barrier is its top over the starting state. That top wasn't tested for a second unstable direction, so a lower way may lie beside it. The polarisation is half the charge that a reversal moves along c, by Berry phases. Those phases, and the images' and the reversed state's energies, are at (¼, ¼, ¼). The steepest slope is the field along c at which the band's own path would run downhill throughout. Nothing is relaxed in a field, so it only estimates the intrinsic coercive field. Real films switch by nuclei and moving walls, at lower fields. The free path holds no atoms, and its barrier depends on the cell's size. It was searched with PET-MAD, on which its way between the saddles rests. The other methods have only the saddle that is highest in the main one.", "known_errors": ["The checks against measurements give mean differences, for r²SCAN+rVV10 unless another method is named. Our marks were set beforehand. A value's is in brackets, and changes between compositions or stresses have to be within 50% of their size, with 80% going the right way.", "The polarisation, against the remanent one of AlScN, AlBN, AlYN, AlGdN, GaScN and ZnMgO films: 7% off on 15 values (mark 10%); the changes are 37% off; 6 of 6 go the right way. This met our marks.", "The steepest slope of a uniform reversal's energy against its polarisation, in stress-free cells, against alloy films' coercive fields: 4.0 times as large on 9 values (mark 50%). This missed our marks. In clamped AlScN it's 6 times. Films switch by nuclei and moving walls.", "That slope's relative changes, against those of coercive fields: the changes are 39% off; 12 of 14 go the right way. This met our marks.", "Barriers have no measured values. Other dopants weren't checked, nor the effects of vacancies.", "VASP's r²SCAN+rVV10 differs by 1% on 6 barriers (of 228 meV per formula unit on average).", "In undoped crystals, on 24 barriers (of 409 meV per formula unit on average), the differences from the RPA are 3% for r²SCAN+rVV10, 4% for r²SCAN, 8% for PBEsol, 4% for LDA and 2% for HSE06.", "The free path is searched twice, the second time harder, and the lower sound one is kept. ", "Our DFT code warns that the Berry phases' mesh is coarse, but 2×2×4 k-points changed 7 polarisations by 0.2% at most.", "Another quasi-random arrangement of the dopants changed 12 uniform barriers by 4% on average, and 19 meV per formula unit at most."], "starting_state": {"r²SCAN+rVV10": {"a_A": 3.019, "c_A": 4.842, "c_over_a": 1.604, "mean_u": 0.3812, "least_and_most_buckling_of_a_column_A": [0.48, 0.7], "volume_per_cation_site_A3": 19.11, "by_element": {"Al": {"coordination": 4.0, "bond_A": 1.875, "bader_charge_e": 2.5}, "B": {"coordination": 3.9, "bond_A": 1.656, "bader_charge_e": 2.18}, "N": {"coordination": 3.7, "bond_A": 1.816, "bader_charge_e": -2.45}}}, "gap_eV": {"r²SCAN+rVV10": 5.07, "HSE06": 5.85}}, "uniform_reversal": {"by the layered hexagonal structure": {"motion": "Each buckled layer flattens, and buckles the other way.", "barrier_meV_per_formula_unit": {"r²SCAN+rVV10": 293.8, "r²SCAN": 296.2, "PBEsol": 275.4, "LDA": 282.8, "HSE06": 295.5}, "polarisation_uC_per_cm2": {"r²SCAN+rVV10": 141.1, "r²SCAN": 140.9, "PBEsol": 140.1, "LDA": 142.5}, "steepest_slope_as_a_field_there_and_back_MV_per_cm": {"r²SCAN+rVV10": [32.1, 33.1], "r²SCAN": [32.5, 33.4], "PBEsol": [29.9, 31.0], "LDA": [31.2, 32.0]}, "reversed_state's_energy_meV_per_formula_unit": {"r²SCAN+rVV10": -1.3, "r²SCAN": -2.4, "PBEsol": 0.3, "LDA": 1.3}, "r²SCAN+rVV10": {"anions'_mean_travel_against_the_cations_A": 1.134, "effective_charge_of_an_anion_over_that_travel_e": -2.97, "images": {"charge_switched_uC_per_cm2": [0.0, 7.7, 20.0, 39.5, 66.8, 101.2, 137.8, 181.3, 217.3, 244.6, 263.2, 274.9, 282.2], "energy_meV_per_formula_unit": [0.0, 16.5, 62.4, 134.7, 218.0, 278.3, 294.4, 276.9, 215.2, 129.9, 58.8, 14.1, -1.3], "largest_force_left_eV_per_A": 0.04}}, "top": {"r²SCAN+rVV10": {"a_A": 3.115, "c_A": 4.488, "c_over_a": 1.441, "mean_u": 0.4954, "least_and_most_buckling_of_a_column_A": [0.0, 0.26], "volume_per_cation_site_A3": 18.86, "by_element": {"Al": {"coordination": 3.9, "bond_A": 1.887, "bader_charge_e": 2.52}, "B": {"coordination": 2.9, "bond_A": 1.536, "bader_charge_e": 2.25}, "N": {"coordination": 3.0, "bond_A": 1.751, "bader_charge_e": -2.47}}}, "gap_eV": {"r²SCAN+rVV10": 3.88, "HSE06": 4.61}}}}, "lowest_free_path_found": {"search": "PET-MAD relaxed 10 paths, towards 1 reversed state. The one that was kept, by its r²SCAN+rVV10 top, began as the route by the layered hexagonal structure, taken by single columns. It has 23 high summits in PET-MAD, of which r²SCAN+rVV10 refined 1.", "barrier_meV_per_formula_unit": {"r²SCAN+rVV10": 76.8, "r²SCAN": 72.2, "PBEsol": 76.6, "LDA": 81.0, "HSE06": 73.1}, "r²SCAN+rVV10": {"barrier_eV_per_cell": 3.69, "barrier_over_the_lowest_uniform_one": 0.26, "columns_at_the_top": {"under a fifth of the way": 8, "on their way": 1, "over four fifths of the way": 15}}, "top": {"r²SCAN+rVV10": {"a_A": 3.029, "c_A": 4.929, "c_over_a": 1.627, "mean_u": 0.532, "least_and_most_buckling_of_a_column_A": [-0.72, 0.71], "volume_per_cation_site_A3": 19.58, "by_element": {"Al": {"coordination": 3.9, "bond_A": 1.875, "bader_charge_e": 2.5}, "B": {"coordination": 3.7, "bond_A": 1.62, "bader_charge_e": 2.21}, "N": {"coordination": 3.5, "bond_A": 1.797, "bader_charge_e": -2.45}}}, "gap_eV": {"r²SCAN+rVV10": 4.49, "HSE06": 5.25}}}, "changes": {"from": "AlN with B on 16.7% of the cation sites, stress-free", "the barrier to uniform reversal by the layered hexagonal structure, in meV per formula unit": {"r²SCAN+rVV10": -5.8, "r²SCAN": -4.3, "PBEsol": -7.7, "LDA": -8.7, "HSE06": -6.1, "methods_agree_on_the_sign": "yes"}, "the barrier on the lowest free path found, in meV per formula unit": {"r²SCAN+rVV10": -4.5, "r²SCAN": -5.5, "PBEsol": -2.5, "LDA": -1.9, "HSE06": -4.6, "methods_agree_on_the_sign": "too close to tell"}, "the polarisation that reverses by the layered hexagonal structure, in μC/cm²": {"r²SCAN+rVV10": -2.2, "r²SCAN": -2.1, "PBEsol": -2.1, "LDA": -2.0, "methods_agree_on_the_sign": "yes"}}, "r²SCAN+rVV10_structure_at_the_top_by_the_layered_hexagonal_structure": {"cell_A": [[9.346, 0.0, 0.0], [0.0, 10.792, 0.0], [0.0, 0.0, 8.976]], "fractional_positions": {"Al": "0.0082 0.9988 0.9838; 0.1804 0.2467 0.9723; 0.9942 0.1681 0.2004; 0.1734 0.4086 0.2163; 0.9989 0.0070 0.4605; 0.9996 0.1686 0.7421; 0.1679 0.4141 0.7239; 0.0048 0.5002 0.9835; 0.1829 0.7458 0.9835; 0.9940 0.6665 0.2163; 0.1831 0.9182 0.2263; 0.9994 0.4896 0.4578; 0.1684 0.7490 0.4574; 0.0041 0.6667 0.7270; 0.1704 0.9181 0.7135; 0.3443 0.1595 0.2279; 0.5040 0.4160 0.2381; 0.3426 0.0011 0.4704; 0.5035 0.2405 0.4689; 0.3251 0.1678 0.7011; 0.4938 0.4120 0.6997; 0.4949 0.7503 0.9556; 0.3526 0.6666 0.2324; 0.3309 0.4925 0.4650; 0.5118 0.7624 0.4851; 0.3344 0.6625 0.7072; 0.4975 0.9237 0.7193; 0.6467 0.0110 0.9746; 0.8120 0.2500 0.9712; 0.8171 0.4193 0.2143; 0.8333 0.2410 0.4709; 0.6586 0.1683 0.7171; 0.8312 0.4164 0.7279; 0.6476 0.5005 0.9658; 0.8282 0.7511 0.9675; 0.8156 0.9224 0.2156; 0.6678 0.5058 0.4759; 0.8322 0.7577 0.4788; 0.6674 0.6679 0.7235; 0.8355 0.9215 0.7374", "B": "0.1616 0.2479 0.4651; 0.3449 0.0026 0.9666; 0.4867 0.2393 0.9636; 0.3343 0.4876 0.9747; 0.5132 0.9284 0.2272; 0.6542 0.1611 0.2255; 0.6730 0.0014 0.5120; 0.6652 0.6831 0.2200", "N": "0.0006 0.9956 0.2169; 0.1742 0.2413 0.1831; 0.0209 0.1790 0.4634; 0.1608 0.3870 0.4658; 0.0039 0.0016 0.7253; 0.1670 0.2494 0.7527; 0.9889 0.1696 0.9769; 0.1905 0.4285 0.9721; 0.9996 0.4921 0.2158; 0.1749 0.7476 0.2094; 0.0005 0.6633 0.4597; 0.1647 0.9160 0.4588; 0.9994 0.4987 0.7232; 0.1713 0.7505 0.7294; 0.0018 0.6718 0.9813; 0.2001 0.9342 0.9793; 0.3692 0.9850 0.2493; 0.5237 0.2373 0.2449; 0.3041 0.1784 0.4556; 0.5085 0.4133 0.4620; 0.3306 0.0038 0.6864; 0.4904 0.2474 0.6860; 0.3575 0.1504 0.9727; 0.4700 0.3976 0.9737; 0.3334 0.4973 0.2499; 0.5284 0.7707 0.2177; 0.3426 0.6740 0.4615; 0.5326 0.9321 0.4928; 0.3291 0.4979 0.6850; 0.4945 0.7536 0.7215; 0.3449 0.6322 0.9756; 0.4723 0.9252 0.9513; 0.6423 0.0155 0.1937; 0.7992 0.2318 0.2164; 0.6734 0.1407 0.4923; 0.8268 0.4111 0.4561; 0.6694 0.0010 0.7339; 0.8318 0.2502 0.7237; 0.6298 0.1863 0.9470; 0.8257 0.4195 0.9839; 0.6556 0.5359 0.2133; 0.8086 0.7451 0.2228; 0.6704 0.6695 0.4982; 0.8160 0.9326 0.4687; 0.6607 0.4945 0.7262; 0.8409 0.7548 0.7216; 0.6634 0.6687 0.9419; 0.8279 0.9220 0.9803"}}, "run_times": ["one route's r²SCAN+rVV10 relaxations and elastic bands in our DFT code, with starts and steps from PET-MAD (96 atoms): 863 s on 8 vCPUs (Intel Xeon).", "a search for paths with PET-MAD, and its r²SCAN+rVV10 saddles in our DFT code, 2 runs (96 atoms): 2,446 to 4,847 s each on 16 vCPUs (Intel Xeon, Intel Xeon 6975P-C).", "r²SCAN+rVV10 single points in our DFT code, with a search for lower electronic states and Bader charges (96 atoms): 409 s on 16 vCPUs (Intel Xeon).", "the phases, bands and saddle relaxed again in r²SCAN, in our DFT code, with steps from PET-MAD (96 atoms): 387 s on 8 vCPUs (AMD EPYC).", "r²SCAN single points in our DFT code, with a search for lower electronic states (96 atoms): 81 s on 16 vCPUs (AMD EPYC).", "the phases, bands and saddle relaxed again in PBEsol, in our DFT code, with steps from PET-MAD (96 atoms): 540 s on 8 vCPUs (Intel Xeon).", "PBEsol single points in our DFT code, with a search for lower electronic states (96 atoms): 77 s on 16 vCPUs (Intel Xeon).", "the phases, bands and saddle relaxed again in LDA, in our DFT code, with steps from PET-MAD (96 atoms): 424 s on 8 vCPUs (Intel Xeon).", "LDA single points in our DFT code, with a search for lower electronic states (96 atoms): 32 s on 16 vCPUs (AMD EPYC).", "HSE06 single points in our DFT code, with a search for lower electronic states (96 atoms): 630 s on 16 vCPUs (Intel Xeon).", "r²SCAN+rVV10 single points in our DFT code, with a search for lower electronic states and Berry phases (96 atoms): 91 s on 16 vCPUs (Intel Xeon).", "r²SCAN single points in our DFT code, with a search for lower electronic states and Berry phases (96 atoms): 50 s on 16 vCPUs (AMD EPYC).", "PBEsol single points in our DFT code, with a search for lower electronic states and Berry phases (96 atoms): 104 s on 16 vCPUs (AMD EPYC).", "LDA single points in our DFT code, with a search for lower electronic states and Berry phases (96 atoms): 30 s on 16 vCPUs (AMD EPYC)."]}